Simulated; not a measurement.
{"formula": "C8H6Br2O4", "space_group": "P2_1/c", "property": "spin–orbit splittings at the band edges", "method": {"name": "r²SCAN with spin–orbit coupling", "program": "dft", "known_error": "In our tests on 11 semiconductors with no atom heavier than tellurium, r²SCAN's split-off energies were typically 5% under the measured ones (in Carrier and Wei, arXiv:cond-mat/0403409), while its gaps are usually too narrow, and its spin splittings have had only one test against measurement (Sakano et al., arXiv:1205.3005)."}, "notes": ["The bands, and so the gap, were made self-consistent with spin–orbit coupling, with no atom moved.", "The crystal has an inversion, which with time reversal keeps every level twofold, so no band's spins are split.", "Coordinates of k are in the reciprocal axes of the conventional cell."], "caution": "The crystal's structure or ground state is in some doubt; see the notes after the results.", "values": {"r²SCAN_gap_without_the_coupling_eV": 1.31, "r²SCAN_gap_with_the_coupling_eV": 1.31, "valence_top_at": "Γ", "conduction_bottom_at": "near k = (0, 0.38, 0)", "valence_spin_splitting_meV": 0, "valence_spin_splitting_coefficient_α_eV_Å": 0, "conduction_spin_splitting_meV": 0, "conduction_spin_splitting_coefficient_α_eV_Å": 0}, "structure": {"cell": {"a": 9.421, "b": 5.263, "c": 10.56, "beta": 120.85}, "sites": [["C", "4e", 0.0088, 0.2121, 0.0921], ["C", "4e", 0.1492, 0.5649, 0.4998], ["C", "4e", 0.1524, 0.1268, 0.0879], ["C", "4e", 0.2995, 0.6985, 0.9055], ["H", "4e", 0.2111, 0.7466, 0.7915], ["H", "4e", 0.2795, 0.5064, 0.9308], ["H", "4e", 0.4257, 0.7226, 0.9295], ["O", "4e", 0.0112, 0.1022, 0.6629], ["O", "4e", 0.2869, 0.6207, 0.5024], ["Br", "4e", 0.3507, 0.1969, 0.7097]], "relaxed_in": "r²SCAN+rVV10", "starting_structure": "a measured one from the Crystallography Open Database"}, "ground_state": {"method": "r²SCAN+rVV10", "program": "dft", "energy_above_hull_meV_per_atom": 362, "magnetic_order": "none"}, "notes_on_the_results": {"notes": ["Without the coupling, neither edge is a threefold level that lies clear of the other bands, so no split-off energy is given.", "The remaining notes are on the crystal's structure and ground state.", "Its volume ends 6% smaller than in the measured structure from which it began. The calculation leaves out thermal and zero-point expansion.", "In our tests on crystals of molecules, so narrow a gap in r²SCAN+rVV10 was typically 25 to 40% narrower than HSE06's, which may itself be too narrow."]}, "run_times": {"this_property": ["r²SCAN single point (40 atoms, 24 k-points): 12 s on 4 vCPUs (AMD EPYC).", "r²SCAN single point (40 atoms, 96 k-points): 11 s on 16 vCPUs (AMD EPYC).", "r²SCAN single point with band energies, 2 runs (40 atoms, 24 k-points): 7 s (bands at 23 k-points) and 19 s (bands at 73 k-points) on 16 vCPUs (AMD EPYC).", "r²SCAN+SOC single point with band energies (40 atoms, 24 k-points, with a search for the band edges over many further k-points): 25 s on 16 vCPUs (AMD EPYC).", "Together these used 17 vCPU-minutes."]}}